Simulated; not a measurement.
{"formula": "Ba2MgCuZn2", "space_group": "Ibam", "property": "plasma frequency and Fermi velocity", "method": {"name": "r²SCAN", "program": "The DFT code and BoltzTraP2 26.3.1", "known_error": "In our tests on 28 metals, its plasma frequencies missed the measured ones by 13% in the median and were mostly too high, most of all in the magnets Fe and FeSn, at 1.7 and 2.6 times the measured."}, "notes": ["BoltzTraP2 interpolated the bands from 724 irreducible k-points. The sums over the Fermi surface are at 300 K, without spin–orbit coupling. The plasma frequency is Drude's, unscreened. All electrons are taken to have one mean free path λ, which isn't calculated. Correlations that make electrons heavier are left out.", "These are the figures of the magnetic order that is given, and can change much with that order."], "caution": "The crystal's structure or ground state is in some doubt; see the notes after the results.", "values": {"plasma_frequency_eV": 2.68, "rms_fermi_velocity_1e5_m_per_s": 3.4, "resistivity_times_mean_free_path_1e-16_ohm_m2": 25.2, "lowest_plasma_frequency_eV": 2.14, "highest_plasma_frequency_eV": 3.11, "resistivity_times_mean_free_path_along_best_axis_1e-16_ohm_m2": 19.5, "resistivity_times_mean_free_path_along_worst_axis_1e-16_ohm_m2": 37.5, "spin_polarisation_of_current_percent": -10}, "structure": {"cell": {"a": 7.205, "b": 14.749, "c": 6.507}, "sites": [["Ba", "8j", 0.2226, 0.3369, 0], ["Mg", "4a", 0, 0, 0.25], ["Cu", "4b", 0.5, 0, 0.25], ["Zn", "8j", 0.2229, 0.5768, 0]], "relaxed_in": "r²SCAN", "starting_structure": "a calculated one from the Alexandria database"}, "ground_state": {"method": "r²SCAN", "program": "dft", "energy_above_hull_meV_per_atom": 85, "magnetic_order": "ferromagnetic"}, "notes_on_the_results": {"notes": ["The plasma frequency is 3.11 eV along a, 2.72 along c and 2.14 along b, with a root mean square of 2.68.", "The resistivity times λ is 19.5 × 10⁻¹⁶ Ω m² along a, 24.2 along c and 37.5 along b, with a harmonic mean of 25.2.", "The mean plasma frequency is 1.80 eV for the majority spin and 1.99 eV for the minority spin, which add in squares. In these sums the two spins have 0.34 and 0.35 states per eV and atom, with root-mean-square velocities of 3.25 and 3.54 × 10⁵ m/s. With one relaxation time, the current's spin polarisation is 10%, in favour of the minority spin.", "The remaining notes are on the crystal's structure and ground state.", "DFT often gives a metal weak moments that the real one lacks, so this one's may not be real."]}, "run_times": {"this_property": ["r²SCAN single point with band energies, 7 runs (12 atoms, 256 k-points, spin-polarised): from 27 s (bands at 48 k-points) to 2.2 min (bands at 724 k-points) on 16 vCPUs (AMD EPYC), summing to 8.3 min.", "BoltzTraP2, band interpolation and Boltzmann transport, 4 runs (12 atoms): from 3 s (13 bands, 48 irreducible k-points) to 8 s (15 bands, 724 irreducible k-points) on 4 vCPUs (AMD EPYC), summing to 18 s.", "Together these used 2.2 vCPU-hours."]}}